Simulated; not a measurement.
{"formula": "Co2FeAl", "space_group": "P4/mmm", "property": "shifts of the vibrations at Γ with pressure", "method": {"name": "harmonic modes at Γ, from force constants by displacements in r²SCAN, in cells with 2% less and more volume, with the shape and atoms relaxed, in the same magnetic order", "program": "The DFT code, with our own scripts for the modes and their slopes", "known_error": "In our only test on a metal, Sb, the slope was nearly twice the measured one, while in 14 insulators without moments, half of 62 measured slopes, all under 10 cm⁻¹ per GPa, were met within 0.4."}, "notes": ["A Grüneisen parameter is −d ln ν/d ln V, and a slope is that times the frequency over the bulk modulus, both at zero pressure and 0 K.", "In our tests on 20 non-magnetic metals in r²SCAN, 1.5 times the k-points along each axis changed the highest line's Grüneisen parameter by 3% or less in 18, and by 10 and 14% in the other two.", "In our tests, two codes' Grüneisen parameters differed by up to 0.15 for lines above 170 cm⁻¹, and mostly by up to 0.4 for those from 90 to 150, and none under 90 was compared.", "The k-points can move a metal's low modes far: in our tests a denser mesh raised one by half in one metal, and made a large imaginary one real in another.", "The remaining notes are on the crystal's structure and ground state.", "r²SCAN puts the magnetic metals Cr, Fe and Co too low in energy beside many of their compounds, so one that has been made can seem unstable, most of all where that element is among its competing phases.", "r²SCAN can give a metal moments that are too large, or that the real one lacks, and can choose the wrong order."], "caution": "Some of these results are doubtful; see the notes after them.", "values": {"highest_mode_slope_cm-1_per_GPa": 3.3, "highest_mode_gruneisen_parameter": 1.78, "least_gruneisen_parameter_of_modes_from_50_cm-1": 1.44, "modes": [{"frequency_cm-1": 217, "symmetry": "Eg", "allowed_in": "Raman", "gruneisen_parameter": 1.55, "slope_cm-1_per_GPa": 1.7, "kinetic_energy_and_motion": "Co 100%"}, {"frequency_cm-1": 245, "symmetry": "Eu", "allowed_in": "infrared", "gruneisen_parameter": 1.44, "slope_cm-1_per_GPa": 1.8, "kinetic_energy_and_motion": "Fe 68%, Al 20%"}, {"frequency_cm-1": 272, "symmetry": "A1g", "allowed_in": "Raman", "gruneisen_parameter": 1.66, "slope_cm-1_per_GPa": 2.3, "kinetic_energy_and_motion": "Co 100%"}, {"frequency_cm-1": 298, "symmetry": "A2u", "allowed_in": "infrared", "gruneisen_parameter": 1.63, "slope_cm-1_per_GPa": 2.5, "kinetic_energy_and_motion": "Fe 52%, Co 40%"}, {"frequency_cm-1": 317, "symmetry": "Eu", "allowed_in": "infrared", "gruneisen_parameter": 1.8, "slope_cm-1_per_GPa": 2.9, "kinetic_energy_and_motion": "Al 67%, Co 29%"}, {"frequency_cm-1": 362, "symmetry": "A2u", "allowed_in": "infrared", "gruneisen_parameter": 1.78, "slope_cm-1_per_GPa": 3.3, "kinetic_energy_and_motion": "Al 79%, Fe 20%"}], "bulk_modulus_GPa": 198, "percent_change_of_axes_for_1_percent_of_volume": {"a": 0.33, "c": 0.35}}, "structure": {"cell": {"a": 2.843, "c": 5.649}, "sites": [["Co", "2g", 0, 0, 0.241], ["Fe", "1c", 0.5, 0.5, 0], ["Al", "1d", 0.5, 0.5, 0.5]], "relaxed_in": "r²SCAN", "starting_structure": "a calculated one from the Open Quantum Materials Database"}, "ground_state": {"method": "r²SCAN", "program": "dft", "energy_above_hull_meV_per_atom": 34, "magnetic_order": "ferromagnetic"}, "notes_on_the_results": {"notes": ["If it's really a metal, free electrons largely hide the infrared lines.", "A separate calculation of its harmonic spectrum, by frozen waves, found no imaginary mode at its own wavevectors.", "The remaining notes are on the crystal's structure and ground state.", "The crystal lies 34 meV per atom above another structure of this formula, one from the Materials Project in space group Fm-3m."]}, "run_times": {"this_property": ["r²SCAN relaxation in a fixed cell, 5 runs (4 atoms, 4,624 k-points, spin-polarised): from 9 s (1 step) to 16 s (3 steps) on 16 vCPUs (AMD EPYC), summing to 62 s.", "r²SCAN finite-difference Γ-point phonons with their ground state, 3 runs (4 atoms, 4,096 k-points, spin-polarised): 3.5 to 4.0 min each on 16 vCPUs (AMD EPYC), summing to 11 min.", "Together these used 3.2 vCPU-hours."]}}